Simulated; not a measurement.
{"title": "SiHCl₃(g) → SiHCl₂* + Cl*, at neighbouring atoms of two dimers in one row (bare Si and bare Ge) on otherwise H-covered Si(001)-2×1", "sort": "dissociative adsorption", "process": "epitaxy on Si from the vapour, or its doping, pretreatment or contamination", "equation": "SiHCl₃(g) → SiHCl₂* + Cl*", "surface": "H-covered Si(001)-2×1: rows of dimers, eight to a cell. Each dangling bond bears H, except at the reacting site. The site is neighbouring atoms of two dimers in one row (Si and Ge), which are bare. What it costs to uncover a site isn't counted. In the equation, * marks a group on the surface.", "molecules": ["trichlorosilane"], "series": [{"series": "dissociative adsorption, as the reaction changes (crystal: Si; face: (001)-2×1; cover of the other sites: H; at neighbouring atoms of two dimers in one row (bare Si and bare Ge))", "what_changes": "the reaction", "here": "SiHCl₃(g) → SiHCl₂* + Cl*"}, {"series": "dissociative adsorption, as the site changes (reaction: SiHCl₃(g) → SiHCl₂* + Cl*; crystal: Si; face: (001)-2×1; cover of the other sites: H; site's atoms: Si and Ge)", "what_changes": "the site", "here": "at neighbouring atoms of two dimers in one row (bare Si and bare Ge)"}, {"series": "dissociative adsorption, as the site's atoms change (reaction: SiHCl₃(g) → SiHCl₂* + Cl*; crystal: Si; face: (001)-2×1; cover of the other sites: H; site: neighbouring atoms of two dimers in one row)", "what_changes": "the site's atoms", "here": "at neighbouring atoms of two dimers in one row (bare Si and bare Ge)"}], "method": {"slab": "The slab has 7 atomic layers, and was built at the bulk's r²SCAN+rVV10 lattice constants. Its lowest two layers are held, as is the underside's ending of H. The top's reconstruction and cover were chosen, and weren't tested against others. For this record DFT relaxed all but the 64 held atoms of the slab's 158 (GeSi₁₁₁H₄₆), in a periodic cell of 15.37 by 15.37 Å at 90° (2.36 nm²) that is 27.5 Å high.", "dft": "Plane-wave PAW DFT in our DFT code, with a cutoff of 510 eV (around which the plane waves fade out), the single k-point (0.25, 0.25), Gaussian smearing of 0.02 eV and a dipole correction. Each gas is one molecule in a box, at the same cutoff. Structures were converged on r²SCAN+rVV10's own forces, to 0.03 eV/Å unless a doubt says otherwise, by our optimiser, in which a learned potential only chooses the next point. Each energy is then a single point with a search for lower electronic states, magnetic ones included. The values in HSE06-D3(BJ), rev-vdW-DF2 and RPBE are such single points on r²SCAN+rVV10's structures, and not those methods' own minima or saddles. RPBE has no dispersion term, so can put a state that dispersion binds, as it does a large adsorbed molecule, far too high.", "search": "Paths were searched with the potential PET-MAD (PET-MAD-S 1.6, learned from r²SCAN without spin), with D3(BJ) added. From 2 choices of reacting atoms it relaxed 110 poses with the bonds half made, tried to climb from 17 of them to saddles, and drove the bonds from 10 other starts, and found 9 paths, repeats included. The choices were of these sorts: SiHCl₂ goes to the Si atom and Cl to the Ge atom; SiHCl₂ goes to the Ge atom and Cl to the Si atom. DFT puts this surface lowest with opposed spins on its two bare atoms, but the potential knows no spin and searched on the closed shell's structure, so a radical's route could have been missed. 4 of the lowest paths were then tried in DFT. The record gives one that runs downhill from the gas if there is one, and otherwise the lowest, preferring those without side reactions. Each saddle has a negative curvature in DFT, and was followed down on both sides. A lower path, or another reaction altogether, may exist. Any barrier between the gas and the path's start wasn't searched for in DFT.", "zero_point_terms": "They are harmonic, from the vibrations of 14 atoms at and around the reacting bonds, with all the others held. Each is for r²SCAN+rVV10's own states, and needn't suit a method whose value is between others."}, "known_errors": ["This sort of step missed our check against measurements. Against 3 measured activation energies of hydrides' and HCl's sticking on Si(001) and Ge(001), with zero-point terms added and the lowest of our mechanisms for each, r²SCAN+rVV10 was off by 0.33 eV on average (98% of their mean size), and too low in each. On the same structures the error was 0.26 eV (77%) in HSE06-D3(BJ), 0.21 eV (62%) in rev-vdW-DF2, 0.19 eV (57%) in RPBE. An apparent activation energy of sticking is only a rough measure of the saddle's energy from the gas.", "In 94 random steps of this kind, a second search with two to four times the tries found a path more than 0.1 eV lower, or one with no barrier, in 6, where barriers averaged 1.0 eV. Six slower ones hadn't ended, and neither search can find a mechanism that wasn't among its routes.", "On our structures, mostly of non-metals, VASP's single points repeated 133 of r²SCAN+rVV10's barriers to 0.008 eV on average (1% of their mean size), and 159 reaction energies to 0.012 eV (1%). A finer k-mesh moved such values by under 0.01 eV on average (under 1%), and by 0.17 eV at most.", "Energies are electronic ones, extrapolated to no smearing, with no zero-point, thermal or entropy terms and no spin–orbit coupling. They hold for this slab and coverage, and the slab's size wasn't varied for this case."], "reacting_bonds": {"site_and_mechanism": "SiHCl₂ goes to the Ge atom and Cl to the Si atom", "bonds_to_form": ["Si159–Ge15", "Cl160–Si11"], "bonds_to_break": ["Si159–Cl160"]}, "outcome": "One saddle was found on the path.", "values": [{"quantity": "barrier", "definition": "The energy of the saddle less that of the adsorbed complex. The path itself starts 0.09 eV above the latter, and no barrier between those two was calculated.", "eV": {"r²SCAN+rVV10": 0.27, "HSE06-D3(BJ)": 0.24, "rev-vdW-DF2": 0.09, "RPBE": 0.2}, "agreement": "The slab's 3 methods with dispersion span 0.18 eV, or 67% of r²SCAN+rVV10's value.", "zero_point_term_to_add_eV": {"r²SCAN+rVV10": -0.02}}, {"quantity": "saddle's energy from the gas", "definition": "The energy of the saddle less that of the reactants apart. It's negative where the saddle lies below the gas's level.", "eV": {"r²SCAN+rVV10": -0.13, "HSE06-D3(BJ)": -0.35, "rev-vdW-DF2": -0.33, "RPBE": 0.45}, "agreement": "The slab's 3 methods with dispersion agree on the sign, and span 0.22 eV, or 169% of r²SCAN+rVV10's value. RPBE, without dispersion, has the opposite sign to r²SCAN+rVV10.", "zero_point_term_to_add_eV": {"r²SCAN+rVV10": -0.01}}, {"quantity": "reverse barrier", "definition": "The energy of the saddle less that of the path's end.", "eV": {"r²SCAN+rVV10": 2.18, "HSE06-D3(BJ)": 2.2, "rev-vdW-DF2": 1.95, "RPBE": 2.01}, "agreement": "The slab's 3 methods with dispersion span 0.25 eV, or 11% of r²SCAN+rVV10's value.", "zero_point_term_to_add_eV": {"r²SCAN+rVV10": -0.04}}, {"quantity": "largest rise", "definition": "Each method's own largest rise from one state to a later one, between the reactants and the products, among the states that it calculated. In r²SCAN+rVV10 it's from the adsorbed complex to the saddle.", "eV": {"r²SCAN+rVV10": 0.27, "HSE06-D3(BJ)": 0.24, "rev-vdW-DF2": 0.09, "RPBE": 0.45}, "agreement": "The slab's 3 methods with dispersion span 0.18 eV, or 67% of r²SCAN+rVV10's value.", "zero_point_term_to_add_eV": {"r²SCAN+rVV10": -0.02}}, {"quantity": "adsorption energy", "definition": "The energy of the adsorbed complex less that of the reactants apart. It's negative where the gas binds, before it reacts. Only places near the reacting sites were searched.", "eV": {"r²SCAN+rVV10": -0.4, "HSE06-D3(BJ)": -0.59, "rev-vdW-DF2": -0.42, "RPBE": 0.25}, "agreement": "The slab's 3 methods with dispersion agree on the sign, and span 0.19 eV, or 47% of r²SCAN+rVV10's value. RPBE, without dispersion, has the opposite sign to r²SCAN+rVV10.", "zero_point_term_to_add_eV": {"r²SCAN+rVV10": 0.01}}, {"quantity": "reaction energy", "definition": "The energy of the path's end less that of the reactants apart. It's negative where the step releases energy. The product is the minimum in which this path ends, and may not be the lowest.", "eV": {"r²SCAN+rVV10": -2.3, "HSE06-D3(BJ)": -2.55, "rev-vdW-DF2": -2.28, "RPBE": -1.56}, "agreement": "The slab's 3 methods with dispersion agree on the sign, and span 0.27 eV, or 12% of r²SCAN+rVV10's value. RPBE, without dispersion, has the same sign as r²SCAN+rVV10.", "zero_point_term_to_add_eV": {"r²SCAN+rVV10": 0.02}}, {"quantity": "reaction energy to the lowest product found", "definition": "The same equation's energy, to the lowest product of a separate search over sites and conformers, which a learned potential proposed and DFT relaxed. No path to that product was calculated. This case's series take this value. Its route or site, before it relaxed: SiHCl₂ goes to the Ge atom and Cl to the Si atom. In it Si11 is bonded to Cl160, Si27, Si23 and Si12; Ge15 is bonded to Si159, Si27, Si31 and Si16; Si159 is bonded to H163, Cl161, Cl162 and Ge15; Cl160 is bonded to Si11.", "eV": {"r²SCAN+rVV10": -2.4, "HSE06-D3(BJ)": -2.67, "rev-vdW-DF2": -2.38, "RPBE": -1.59}, "agreement": "The slab's 3 methods with dispersion agree on the sign, and span 0.29 eV, or 12% of r²SCAN+rVV10's value. RPBE, without dispersion, has the same sign as r²SCAN+rVV10."}], "rate_constants": {"about": "log₁₀ of rates in s⁻¹ over one saddle at one site, by harmonic transition-state theory. Each takes its method's energies, and r²SCAN+rVV10's quantum vibrations of the atoms that the zero-point terms cover, with those under 50 cm⁻¹ raised to that. The spread is that of the methods with dispersion. It isn't the whole error, since tunnelling, other paths, anharmonic motion and the other atoms' entropy are left out. None is given where a barrier is too low for the theory, or from a molecule that the method binds by under 3kT. They haven't been checked against measurements, and aren't rates of growth or etching.", "tables": [{"of": "From the gas over the saddle. It's for a free site and an ideal gas at 1 Torr, and holds while adsorbed molecules mostly desorb again. None is given where they would mostly fill the site.", "rates": [{"celsius": 400, "log10_per_second": {"r²SCAN+rVV10": 1.7, "HSE06-D3(BJ)": 3.4, "rev-vdW-DF2": 3.2, "RPBE": -2.6}, "spread_in_decades": 1.7}, {"celsius": 600, "log10_per_second": {"r²SCAN+rVV10": 1.7, "HSE06-D3(BJ)": 3.0, "rev-vdW-DF2": 2.9, "RPBE": -1.6}, "spread_in_decades": 1.3}, {"celsius": 800, "log10_per_second": {"r²SCAN+rVV10": 1.7, "HSE06-D3(BJ)": 2.8, "rev-vdW-DF2": 2.7, "RPBE": -1.0}, "spread_in_decades": 1.1}, {"celsius": 1000, "log10_per_second": {"r²SCAN+rVV10": 1.8, "HSE06-D3(BJ)": 2.7, "rev-vdW-DF2": 2.6, "RPBE": -0.5}, "spread_in_decades": 0.9}]}, {"of": "From the adsorbed complex over the saddle. The molecule can desorb instead, so this doesn't rank gases by how readily they react.", "rates": [{"celsius": 400, "log10_per_second": {"r²SCAN+rVV10": 10.0, "HSE06-D3(BJ)": 10.3, "rev-vdW-DF2": 11.3, "RPBE": null}, "spread_in_decades": 1.3}, {"celsius": 600, "log10_per_second": {"r²SCAN+rVV10": 10.5, "HSE06-D3(BJ)": 10.7, "rev-vdW-DF2": 11.5, "RPBE": null}, "spread_in_decades": 1.0}, {"celsius": 800, "log10_per_second": {"r²SCAN+rVV10": 10.8, "HSE06-D3(BJ)": 10.9, "rev-vdW-DF2": 11.6, "RPBE": null}, "spread_in_decades": 0.8}, {"celsius": 1000, "log10_per_second": {"r²SCAN+rVV10": 11.0, "HSE06-D3(BJ)": 11.1, "rev-vdW-DF2": 11.6, "RPBE": null}, "spread_in_decades": 0.6}]}, {"of": "Backwards from the path's end over the saddle.", "rates": [{"celsius": 400, "log10_per_second": {"r²SCAN+rVV10": -3.5, "HSE06-D3(BJ)": -3.7, "rev-vdW-DF2": -1.8, "RPBE": -2.3}, "spread_in_decades": 1.9}, {"celsius": 600, "log10_per_second": {"r²SCAN+rVV10": 0.2, "HSE06-D3(BJ)": 0.1, "rev-vdW-DF2": 1.5, "RPBE": 1.2}, "spread_in_decades": 1.4}, {"celsius": 800, "log10_per_second": {"r²SCAN+rVV10": 2.6, "HSE06-D3(BJ)": 2.4, "rev-vdW-DF2": 3.6, "RPBE": 3.3}, "spread_in_decades": 1.2}, {"celsius": 1000, "log10_per_second": {"r²SCAN+rVV10": 4.2, "HSE06-D3(BJ)": 4.1, "rev-vdW-DF2": 5.0, "RPBE": 4.8}, "spread_in_decades": 0.9}]}]}, "states": {"about": "All of these are r²SCAN+rVV10's, unless a key names another method. An atom's number is its place in the cell, and a bonded neighbour is any atom within about 1.3 times the sum of the covalent radii, which at a saddle can be a mere contact. Energies count from the surface before the step, with any arriving gas far away. An imaginary wavenumber is from DFT's curvature along a direction that the optimiser's model gave, so its size is a lower limit. Stiff vibrations are the harmonic ones above 1300 cm⁻¹, of the atoms around the reacting bonds alone. Bader's charges are left out where their basins were doubtful, and on a slab with covalent bonds between like atoms, where their signs can mislead. Löwdin's are on another scale, and are too positive by the electrons that their orbitals miss, as their mean shows. Atoms' moments are Hirshfeld's. A slab's gap and edges are those of the whole thin slab at its k-points, surface states and underside included, so they aren't the material's own. Those points omit Γ, so they can overstate even the slab's gap, and serve only to compare states. Where a molecule has no bound empty level, its LUMO is a state of its box. The dipole is the whole cell's, and is positive where its positive end is on top.", "in_order": [{"state": "the surface before the step", "is": "a minimum", "stiff_vibrations_per_cm": [2157, 2160], "bonded_neighbours_Å": {"Si11": "Si27 2.33, Si23 2.33, Si12 2.40", "Ge15": "Si31 2.39, Si27 2.39, Si16 2.46"}, "loewdin_charges_e": {"Si11": 0.03, "Ge15": -0.05, "mean of all atoms": 0.04}, "moments_muB": {"cell": 0.0, "Si11": 0.56, "Ge15": -0.52}, "gap_eV": {"r²SCAN+rVV10": 1.06, "HSE06-D3(BJ)": 1.41}, "band_edges_from_the_vacuum_eV": {"r²SCAN+rVV10": {"highest_filled": -5.13, "lowest_empty": -4.07}, "HSE06-D3(BJ)": {"highest_filled": -5.3, "lowest_empty": -3.88}}, "dipole_e_Å": 0.19}, {"state": "the arriving gas", "is": "a molecule of SiHCl₃", "lengths_Å": {"Si159–Cl160": 2.03}, "stiff_vibrations_per_cm": [2303], "bonded_neighbours_Å": {"Si159": "H163 1.47, Cl162 2.03, Cl160 2.03, Cl161 2.03", "Cl160": "Si159 2.03"}, "loewdin_charges_e": {"Si159": 1.09, "Cl160": -0.22, "mean of all atoms": 0.07}, "homo_lumo_gap_eV": {"r²SCAN+rVV10": 7.45, "HSE06-D3(BJ)": 8.21}}, {"state": "the adsorbed complex", "is": "a minimum off the path, the lowest that was found with the gas whole, which may lie at another site", "energy_eV": -0.4, "lengths_Å": {"Si159–Cl160": 2.04, "Si159–Si11": 3.68, "Si159–H154": 3.05}, "stiff_vibrations_per_cm": [2158, 2160, 2278], "bonded_neighbours_Å": {"Si11": "Si27 2.33, Si23 2.33, Si12 2.39", "H154": "Si10 1.49", "Si159": "H163 1.47, Cl161 2.03, Cl162 2.03, Cl160 2.04", "Cl160": "Si159 2.04"}, "loewdin_charges_e": {"Si11": 0.02, "H154": -0.06, "Si159": 1.05, "Cl160": -0.21, "mean of all atoms": 0.04}, "moments_muB": {"cell": 0.0, "Ge15": -0.49, "Si11": 0.49}, "gap_eV": {"r²SCAN+rVV10": 1.02, "HSE06-D3(BJ)": 1.36}, "dipole_e_Å": 0.1}, {"state": "the path's start", "is": "a minimum", "energy_eV": -0.3, "lengths_Å": {"Si159–Ge15": 4.02, "Cl160–Si11": 2.88, "Si159–Cl160": 2.07}}, {"state": "the saddle", "is": "a saddle", "energy_eV": -0.13, "lengths_Å": {"Si159–Ge15": 3.05, "Cl160–Si11": 2.48, "Si159–Cl160": 2.16}, "angles_deg": {"Cl160–Si159–Ge15": 88, "Si159–Cl160–Si11": 115}, "imaginary_wavenumber_per_cm": 99, "stiff_vibrations_per_cm": [2142, 2161, 2259], "bonded_neighbours_Å": {"Si11": "Si27 2.31, Si23 2.34, Si12 2.40, Cl160 2.48", "Ge15": "Si27 2.42, Si31 2.46, Si16 2.49", "Si159": "H163 1.47, Cl162 2.03, Cl161 2.07, Cl160 2.16", "Cl160": "Si159 2.16, Si11 2.48"}, "loewdin_charges_e": {"Si11": 0.26, "Ge15": -0.26, "Si159": 0.98, "Cl160": -0.1, "mean of all atoms": 0.04}, "gap_eV": {"r²SCAN+rVV10": 1.39, "HSE06-D3(BJ)": 1.79}, "dipole_e_Å": 0.1}, {"state": "the path's end", "is": "a minimum", "energy_eV": -2.3, "lengths_Å": {"Si159–Ge15": 2.37, "Cl160–Si11": 2.08, "Si159–Cl160": 4.6}, "stiff_vibrations_per_cm": [2164, 2171, 2207], "bonded_neighbours_Å": {"Si11": "Cl160 2.08, Si23 2.35, Si27 2.36, Si12 2.41", "Ge15": "Si159 2.37, Si27 2.40, Si31 2.41, Si16 2.45", "Si159": "H163 1.48, Cl161 2.04, Cl162 2.06, Ge15 2.37", "Cl160": "Si11 2.08"}, "loewdin_charges_e": {"Si11": 0.37, "Ge15": -0.13, "Si159": 0.82, "Cl160": -0.24, "mean of all atoms": 0.04}, "gap_eV": {"r²SCAN+rVV10": 1.97, "HSE06-D3(BJ)": 2.42}, "dipole_e_Å": -0.11}]}, "structures": {"about": "Positions in Å of the reacting groups and the atoms that hold them, with the vacuum along +z. The slab is periodic in its plane, so two bonded atoms may be printed a cell apart. The minima and saddles are r²SCAN+rVV10's.", "the path's start": "Si11 8.50 7.76 14.57; Si12 10.86 7.71 14.94; Ge15 8.28 11.56 15.40; Si16 10.77 11.55 15.03; Si23 7.76 5.72 13.72; Si27 7.76 9.79 13.80; Si31 7.82 13.39 13.82; Si159 6.39 9.08 17.93; Cl160 7.83 7.71 17.37; Cl161 5.00 8.08 19.01; Cl162 7.24 10.49 19.09; H163 5.80 9.64 16.71", "the saddle": "Si11 8.49 7.78 14.67; Si12 10.87 7.71 14.94; Ge15 8.32 11.46 15.30; Si16 10.79 11.52 15.02; Si23 7.75 5.73 13.79; Si27 7.80 9.74 13.67; Si31 7.80 13.37 13.84; Si159 6.63 9.97 17.35; Cl160 7.91 8.26 17.04; Cl161 5.23 9.02 18.55; Cl162 7.45 11.27 18.67; H163 5.82 10.28 16.16", "the path's end": "Si11 8.41 7.64 14.96; Si12 10.82 7.68 14.99; Ge15 8.39 11.53 15.03; Si16 10.84 11.53 15.01; Si23 7.80 5.74 13.73; Si27 7.77 9.58 13.78; Si31 7.80 13.48 13.73; Si159 7.35 12.09 17.09; Cl160 7.69 7.51 16.90; Cl161 6.48 10.57 18.14; Cl162 8.75 13.02 18.28; H163 6.27 13.07 16.84"}, "run_times": ["relaxations with the learned potential PET-MAD and D3(BJ) (158 atoms): 27 s on 8 vCPUs (Intel Xeon).", "r²SCAN+rVV10 relaxation in our DFT code, with the learned potential PET-MAD choosing the steps, 12 runs (158 to 163 atoms): 55 to 621 s each on 16 vCPUs (AMD EPYC, Intel Xeon).", "r²SCAN+rVV10 single point in our DFT code, with a search for lower electronic states, 14 runs (158 to 163 atoms): 135 to 850 s each on 16 vCPUs (AMD EPYC, Intel Xeon, Intel Xeon Platinum 8488C).", "search for the step's paths with the learned potential PET-MAD and D3(BJ) (163 atoms): 2,606 s on 16 vCPUs (AMD EPYC).", "r²SCAN+rVV10 relaxation of a molecule in our DFT code, with the learned potential PET-MAD choosing the steps (5 atoms): 15 s on 8 vCPUs (AMD EPYC).", "r²SCAN+rVV10 single point of a molecule in our DFT code, with a search for lower electronic states (5 atoms): 18 s on 8 vCPUs (AMD EPYC).", "r²SCAN+rVV10 search for saddles and their ends in our DFT code, with the learned potential PET-MAD choosing the steps (163 atoms): 5,233 s on 16 vCPUs (Intel Xeon).", "search for the lowest product with the learned potential PET-MAD and D3(BJ) (163 atoms): 299 s on 16 vCPUs (AMD EPYC).", "rev-vdW-DF2 single point in our DFT code, with a search for lower electronic states, 2 runs (158 to 163 atoms): 166 to 228 s each on 16 vCPUs (AMD EPYC, Intel Xeon Platinum 8488C).", "RPBE single point in our DFT code, with a search for lower electronic states, 2 runs (158 to 163 atoms): 132 to 155 s each on 16 vCPUs (AMD EPYC, AMD EPYC 9755).", "HSE06-D3(BJ) single point in our DFT code, with a search for lower electronic states (163 atoms): 28 s on one H100.", "ωB97M-V single point in our DFT code, with a search for lower electronic states (163 atoms): 76 s on one H100.", "rev-vdW-DF2 single point of a molecule in our DFT code, with a search for lower electronic states (5 atoms): 12 s on 8 vCPUs (AMD EPYC).", "RPBE single point of a molecule in our DFT code, with a search for lower electronic states (5 atoms): 7 s on 8 vCPUs (AMD EPYC).", "HSE06-D3(BJ) single point of a molecule in our DFT code, with a search for lower electronic states (5 atoms): 16 s on 8 vCPUs (AMD EPYC).", "HSE06-D3(BJ) single point in our DFT code, with a search for lower electronic states (158 atoms): 840 s on 16 vCPUs (Intel Xeon).", "rev-vdW-DF2 single points on 3 structures in our DFT code, with a search for lower electronic states (163 atoms): 449 s on 16 vCPUs (AMD EPYC).", "RPBE single points on 3 structures in our DFT code, with a search for lower electronic states (163 atoms): 418 s on 16 vCPUs (Intel Xeon).", "HSE06-D3(BJ) single points on 3 structures in our DFT code, with a search for lower electronic states (163 atoms): 2,094 s on 16 vCPUs (AMD EPYC).", "r²SCAN+rVV10 force constants by finite differences in our DFT code, 4 runs (158 to 163 atoms): 1,201 to 5,413 s each on 16 vCPUs (AMD EPYC, Intel Xeon).", "r²SCAN+rVV10 force constants by finite differences in our DFT code (5 atoms): 65 s on 8 vCPUs (AMD EPYC)."]}